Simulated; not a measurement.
{"formula": "Si2CN4", "space_group": "Aea2", "property": "a dopant's or impurity's charge states, levels and formation energy", "of": {"defect": "interstitial Ag"}, "series": ["Guests between the atoms in Si2CN4 (Aea2)", "Ag between the atoms in different crystals"], "results": {"r²SCAN": {"method": {"name": "r²SCAN supercell at one k-point, searched from several starting structures in PBEsol, corrected for its size, and set against HSE06's band edges, with the energies of the states that are stable or nearly so from a larger supercell of 168 atoms", "program": "VASP 6.6.1 for the supercells and the alignment of the band edges, and our DFT code for the host's permittivities, gap in HSE06 and competing phases, with our own scripts for the search, the relaxations and the size correction", "known_error": "As it's run here, against 10 measured levels of interstitials (all in Si or Ge), this method was 0.08 eV off on average, or 7% of the gap (18% at worst), where guessing mid-gap is 27% off. Any that it didn't find in the gap (2) count as at its edge. That passed our mark. As it's run here, against 33 measured levels of 4d and 5d metals on a site (21 in Si or Ge), this method was 0.18 eV off on average, or 14% of the gap (35% at worst), and mostly too high, where guessing mid-gap is 26% off. Any that it didn't find in the gap (5) count as at its edge. That passed our mark. The tests of the method as it's run here weren't blind: the calculation, and our rules for which values count, were refined after results on those cases had been seen, though nothing was fitted to them. Formation energies were checked only for 8 interstitial 3d metals in Si, and were 0.43 eV (16%) from measured ones on average, and mostly too low.", "formation_energies": "They are VASP's, all lowered by 0.02 eV, which is our DFT code's difference from it on single points at a charge of +1, each with its own elements. That is because VASP's PAW files here are lighter. At a charge of −3 the shifted energy still lies about 0.10 eV below our DFT code's."}, "values": {"host_band_gap_in_HSE06_eV": 5.77, "stable_charges": [1, 0, -1, -3], "further_charges_may_be_stable": true, "transition_levels": [{"charges": "+1/0", "above_valence_band_eV": 3.61, "below_conduction_band_eV": 2.16}, {"charges": "0/-1", "above_valence_band_eV": 3.8, "below_conduction_band_eV": 1.97}, {"charges": "-1/-3", "above_valence_band_eV": 4.72, "below_conduction_band_eV": 1.05}], "formation_energy_with_fermi_level_at_valence_band_top_eV": {"+2": -0.34, "+1": -0.46, "0": 3.15, "-1": 6.95, "-2": 11.71, "-3": 16.4, "-4": 22.51, "-5": 28.21}, "formation_energy_with_fermi_level_in_mid_gap_eV": 2.42, "growth_for_these_energies": {"favours_the_defect": "most", "chemical_potentials_from_elements_at_0_K_eV": {"Ag": 0.0}, "in_equilibrium_with": ["elemental Ag"]}, "unpaired_electrons": {"+1": 0, "0": 1, "-1": 0, "-3": 0}, "capture_of_a_carrier": {"charge_before": 0, "captures": "hole", "zero_phonon_line_eV": 3.61, "relaxation_energy_eV": 1.74, "mean_phonon_energy_meV": 81, "huang_rhys_factor": null, "classical_barrier_to_nonradiative_capture_eV": 0.51, "emission_peak_if_radiative_eV": 1.88, "emission_width_at_300_K_eV": 0.92}}, "bader_charges": {"method": "Bader's partition of r²SCAN's density in our DFT code, on VASP's structures and spins, in units of e. They are usually much smaller than formal charges.", "by_the_cell's_charge": {"+1": {"guest": 0.65, "nearest_neighbours": [{"element": "C", "count": 3, "mean_charge": 1.89, "in_the_perfect_crystal": 1.94}, {"element": "N", "count": 4, "mean_charge": -1.91, "in_the_perfect_crystal": -1.96}]}, "0": {"guest": 0.48, "nearest_neighbours": [{"element": "C", "count": 2, "mean_charge": 1.63, "in_the_perfect_crystal": 1.94}, {"element": "N", "count": 1, "mean_charge": -1.75, "in_the_perfect_crystal": -1.81}]}, "−1": {"guest": 0.25, "nearest_neighbours": [{"element": "C", "count": 2, "mean_charge": 1.5, "in_the_perfect_crystal": 1.94}, {"element": "N", "count": 1, "mean_charge": -1.76, "in_the_perfect_crystal": -1.81}]}, "−3": {"guest": 0.28, "nearest_neighbours": [{"element": "C", "count": 1, "mean_charge": 1.06, "in_the_perfect_crystal": 1.94}, {"element": "N", "count": 1, "mean_charge": -1.74, "in_the_perfect_crystal": -1.81}]}}}, "second_code": {"method": "Our DFT code repeated the stable states in r²SCAN as single points on VASP's structures and spins, with its own PAW files and its own energies of the elements. It then searched each for a lower electronic state, with the spin free and the atoms held. The structures, the band edges, any change in a larger supercell and any hydrogen-like estimate are taken from the first calculation, so those aren't checked.", "levels_above_valence_band": {"(+1/0)": {"VASP_eV": 3.61, "dft_eV": 3.66, "difference_as_percent_of_the_gap": 0.9}, "(0/−1)": {"VASP_eV": 3.8, "dft_eV": 3.8, "difference_as_percent_of_the_gap": 0.0}, "(−1/−3)": {"VASP_eV": 4.72, "dft_eV": 4.75, "difference_as_percent_of_the_gap": 0.4}}, "formation_energy_from_the_elements_in_mid_gap": {"VASP_eV": 2.44, "dft_eV": 2.42, "difference_as_percent": -0.8}, "search_by_charge": {"+1": "It found no state more than 0.05 eV lower.", "0": "It found no state more than 0.05 eV lower.", "−1": "It found no state more than 0.05 eV lower.", "−3": "It found no state more than 0.05 eV lower."}}, "g0w0": {"method": "Our DFT code ran G₀W₀ from r²SCAN, without spin–orbit coupling, on the host's own cell, with a k-mesh of 3×3×3, and on the defect's closed shells, with the supercell's 84 sites and one k-point. A closed shell's quasiparticle gives the level with the atoms held, and our own code corrects that for the cell's size, taking its charge as a point. VASP's energy of the relaxation that follows is added where an electron leaves, and subtracted where one arrives. A level that takes several electrons at once is the mean of its steps. These levels weren't converged in the cell's size or checked against measurements, and a d or f level can depend strongly on the functional from which G₀W₀ starts.", "host's_gap_eV": 7.07, "levels": {"(+1/0)": {"r²SCAN's_level_as_percent_of_HSE06's_gap": 63, "G₀W₀'s_level_above_its_valence_band_eV": 4.2, "as_percent_of_its_gap": 59, "steps": [{"from_charge": 1, "to_charge": 0, "G₀W₀'s_level_with_the_atoms_held_eV": 5.67, "r²SCAN's_relaxation_energy_eV": 1.49, "change_in_a_larger_supercell_eV": 0.02}]}, "(0/−1)": {"r²SCAN's_level_as_percent_of_HSE06's_gap": 66, "G₀W₀'s_level_above_its_valence_band_eV": 4.43, "as_percent_of_its_gap": 63, "steps": [{"from_charge": -1, "to_charge": 0, "G₀W₀'s_level_with_the_atoms_held_eV": 3.63, "r²SCAN's_relaxation_energy_eV": 0.79}]}}}}, "HSE06": {"method": {"name": "HSE06 supercell at one k-point, with the atoms relaxed from where r²SCAN left them after a search in PBEsol, and corrected for its size, with r²SCAN's changes of energy in a larger supercell of 168 atoms", "program": "Our DFT code, after the semilocal runs in VASP 6.6.1, with our own scripts for the search, the relaxations and the size correction", "known_error": "As it's run here, against 9 measured levels of interstitials (all in Si or Ge), this method was 0.13 eV off on average, or 12% of the gap (28% at worst), where guessing mid-gap is 26% off. Any that it didn't find in the gap (2) count as at its edge. That missed our pass mark, since it lacked over a fifth of the levels. It gave no value for 1 more. As it's run here, against 33 measured levels of 4d and 5d metals on a site (21 in Si or Ge), this method was 0.12 eV off on average, or 10% of the gap (32% at worst), and mostly too high, where guessing mid-gap is 26% off. Any that it didn't find in the gap (6) count as at its edge. That passed our mark. The tests of the method as it's run here weren't blind: the calculation, and our rules for which values count, were refined after results on those cases had been seen, though nothing was fitted to them."}, "values": {"host_band_gap_eV": 5.78, "stable_charges": [1, -1, -3], "further_charges_may_be_stable": true, "transition_levels": [{"charges": "+1/-1", "above_valence_band_eV": 3.81, "below_conduction_band_eV": 1.97}, {"charges": "-1/-3", "above_valence_band_eV": 4.73, "below_conduction_band_eV": 1.05}]}}, "DD-RSH-CAM": {"method": {"name": "DD-RSH-CAM supercell at one k-point, with the atoms relaxed from where r²SCAN left them after a search in PBEsol, and corrected for its size, with r²SCAN's changes of energy in a larger supercell of 168 atoms", "program": "Our DFT code, after the semilocal runs in VASP 6.6.1, with our own scripts for the search, the relaxations and the size correction", "known_error": "As it's run here, against 9 measured levels of interstitials (all in Si or Ge), this method was 0.23 eV off on average, or 20% of the gap (54% at worst), and mostly too high, where guessing mid-gap is 26% off. Any that it didn't find in the gap (2) count as at its edge. That missed our pass mark, since it lacked over a fifth of the levels. It gave no value for 1 more. As it's run here, against 31 measured levels of 4d and 5d metals on a site (21 in Si or Ge), this method was 0.17 eV off on average, or 13% of the gap (32% at worst), and mostly too high, where guessing mid-gap is 25% off. Any that it didn't find in the gap (6) count as at its edge. That passed our mark. It gave no value for 2 more. The tests of the method as it's run here weren't blind: the calculation, and our rules for which values count, were refined after results on those cases had been seen, though nothing was fitted to them."}, "values": {"host_band_gap_eV": 7.46, "stable_charges": [1, -1, -3, -5], "further_charges_may_be_stable": true, "transition_levels": [{"charges": "+1/-1", "above_valence_band_eV": 4.97, "below_conduction_band_eV": 2.49}, {"charges": "-1/-3", "above_valence_band_eV": 5.86, "below_conduction_band_eV": 1.6}, {"charges": "-3/-5", "above_valence_band_eV": 7.06, "below_conduction_band_eV": 0.4}]}}}, "agreement": "The functionals r²SCAN, HSE06 and DD-RSH-CAM agree that this defect can turn positive (a donor level) or negative (an acceptor level), but not on its charges: in r²SCAN it is stable at a charge of +1, 0, −1 and −3; in HSE06 at +1, −1 and −3; in DD-RSH-CAM at +1, −1, −3 and −5. A level counts here however deep it is, and needn't dope the crystal. Further charges may be stable in each. Of the levels that can be compared, (−1/−3) differs most: r²SCAN, HSE06 and DD-RSH-CAM put it 82%, 82% and 79% of the way up their gaps, and differ by 3% of the gap. These results aren't independent: the hybrids start from r²SCAN's structures and spins, or from each other's, and try no other charge, and r²SCAN takes HSE06's band edges.", "formation_energy_from_the_elements_in_mid_gap": {"about": "The guest comes from its element at 0 K, and any atom that it replaces returns to its own, so no compound limits their chemical potentials. The Fermi level is in the middle of HSE06's gap, and each method has its own lowest charge there. The elements have r²SCAN's structures and magnetic orders in each method, but for weak moments and moves worth under 0.05 eV, and any change that r²SCAN found in a larger supercell is added in each. Unless it's noted otherwise, the r²SCAN and rev-vdW-DF2 values are VASP's, shifted by our DFT code's difference from it on single points in r²SCAN. The HSE06 value comes from the same code and supercells as its levels, with no dispersion forces. The rev-vdW-DF2 value comes from single points in VASP on r²SCAN's structures and spins, at each charge within 0.5 eV of the lowest in r²SCAN. HSE06's and rev-vdW-DF2's formation energies haven't been checked against measurements.", "r²SCAN": {"program": "VASP, shifted towards our DFT code", "charge": 1, "energy_eV": 2.42}, "HSE06": {"program": "our DFT code", "charge": 1, "energy_eV": 2.46, "by_charge_with_fermi_level_at_valence_band_top_eV": {"+1": -0.43, "−1": 7.18, "−3": 16.64}}, "rev-vdW-DF2": {"program": "VASP, shifted towards our DFT code", "charge": 1, "energy_eV": 2.47}, "agreement": {"on_the_sign": "they agree", "spread_eV": 0.05, "spread_as_percent_of_the_mean_size": 2}}, "explaining_quantities": {"about": "These are for the first supercell, and the charges that came out stable, except those whose energy is only an estimate. Each functional relaxes from the last one's structure, and stops once it's predicted to gain under 8 meV more (16 in r²SCAN, after its first step), so distances may be a few hundredths of an Å off its own minimum, or still the last one's. One k-point can split bonds that should be equal, by as much as 6% for a soft centre in a narrow gap, and so a splitting of that size doesn't show a real distortion. A guest's move off its site may be false too. Orbitals are Kohn–Sham ones at the supercell's one k-point, which misses the band edges, and count from that functional's own valence-band top with no correction for the cell's charge, so they aren't transition levels. The nearest atoms needn't all be bonded.", "host_band_edges_on_r²SCAN's_structure_with_the_mean_potentials_aligned": {"r²SCAN": {"valence_band_top_eV": 0.0, "conduction_band_bottom_eV": 4.94}, "HSE06": {"valence_band_top_eV": -0.61, "conduction_band_bottom_eV": 5.17}}, "host_static_permittivity_in_r²SCAN_principal_values": [5.0, 5.1, 8.9], "r²SCAN": {"moments_and_shares": "within VASP's atomic spheres", "by_charge": {"+1": {"nearest_atoms_Å": {"N": [2.32, 2.39, 2.45, 2.52, 2.84], "C": [2.67, 2.73, 2.83]}, "largest_move_of_a_host_atom_Å": 0.27, "the_cell's_moment_μB": 0, "highest_filled_orbital": {"eV": -0.04, "percent_on_the_guest": 28}, "lowest_empty_orbital": {"eV": 4.23, "percent_on_the_guest": 60}}, "0": {"nearest_atoms_Å": {"C": [2.2, 2.61], "N": [2.38, 2.75]}, "largest_move_of_a_host_atom_Å": 0.32, "the_cell's_moment_μB": 1, "moment_on_the_guest_μB": 0.2, "highest_filled_orbital": {"eV": 2.31, "percent_on_the_guest": 38}, "lowest_empty_orbital": {"eV": 3.17, "percent_on_the_guest": 41}}, "-1": {"nearest_atoms_Å": {"C": [2.12, 2.54, 2.83], "N": [2.4]}, "largest_move_of_a_host_atom_Å": 0.38, "the_cell's_moment_μB": 0, "highest_filled_orbital": {"eV": 2.82, "percent_on_the_guest": 38}, "lowest_empty_orbital": {"eV": 5.02, "percent_on_the_guest": 2}}, "-3": {"nearest_atoms_Å": {"C": [2.19, 2.81, 2.93], "N": [2.32]}, "largest_move_of_a_host_atom_Å": 1.11, "the_cell's_moment_μB": 0, "highest_filled_orbital": {"eV": 2.79, "percent_on_the_guest": 33}, "lowest_empty_orbital": {"eV": 4.44, "percent_on_the_guest": 2}}}}, "HSE06": {"moments_and_shares": "Hirshfeld's and Voronoi's, in our DFT code", "by_charge": {"+1": {"nearest_atoms_Å": {"N": [2.31, 2.39, 2.45, 2.47, 2.83], "C": [2.67, 2.73, 2.83]}, "largest_move_of_a_host_atom_Å": 0.23, "the_cell's_moment_μB": 0, "highest_filled_orbital": {"eV": -0.08, "percent_on_the_guest": 9}, "lowest_empty_orbital": {"eV": 5.29, "percent_on_the_guest": 33}}, "-1": {"nearest_atoms_Å": {"C": [2.1, 2.54], "N": [2.4, 2.86]}, "largest_move_of_a_host_atom_Å": 0.4, "the_cell's_moment_μB": 0, "highest_filled_orbital": {"eV": 2.96, "percent_on_the_guest": 25}, "lowest_empty_orbital": {"eV": 5.88, "percent_on_the_guest": 1}}, "-3": {"nearest_atoms_Å": {"C": [2.19, 2.84, 2.94], "N": [2.29]}, "largest_move_of_a_host_atom_Å": 1.1, "the_cell's_moment_μB": 0, "highest_filled_orbital": {"eV": 2.96, "percent_on_the_guest": 21}, "lowest_empty_orbital": {"eV": 5.4, "percent_on_the_guest": 2}}}}, "DD-RSH-CAM": {"moments_and_shares": "Hirshfeld's and Voronoi's, in our DFT code", "by_charge": {"+1": {"nearest_atoms_Å": {"N": [2.36, 2.44, 2.49, 2.49, 2.82], "C": [2.65, 2.71, 2.79]}, "largest_move_of_a_host_atom_Å": 0.14, "the_cell's_moment_μB": 0, "highest_filled_orbital": {"eV": -0.12, "percent_on_the_guest": 1}, "lowest_empty_orbital": {"eV": 6.78, "percent_on_the_guest": 35}}, "-1": {"nearest_atoms_Å": {"C": [2.13, 2.52, 2.84], "N": [2.43]}, "largest_move_of_a_host_atom_Å": 0.38, "the_cell's_moment_μB": 0, "highest_filled_orbital": {"eV": 3.39, "percent_on_the_guest": 23}, "lowest_empty_orbital": {"eV": 7.54, "percent_on_the_guest": 2}}, "-3": {"nearest_atoms_Å": {"C": [2.21, 2.84, 2.92], "N": [2.33]}, "largest_move_of_a_host_atom_Å": 1.07, "the_cell's_moment_μB": 0, "highest_filled_orbital": {"eV": 3.3, "percent_on_the_guest": 20}, "lowest_empty_orbital": {"eV": 7.07, "percent_on_the_guest": 2}}, "-5": {"nearest_atoms_Å": {"C": [2.02, 2.75], "N": [2.11, 2.71]}, "largest_move_of_a_host_atom_Å": 1.22, "the_cell's_moment_μB": 0, "highest_filled_orbital": {"eV": 3.09, "percent_on_the_guest": 24}, "lowest_empty_orbital": {"eV": 6.64, "percent_on_the_guest": 3}}}}}, "structure": {"host": {"relaxed_in": "r²SCAN", "relaxed_by": "our DFT code", "cell": {"a": 5.467, "b": 13.926, "c": 4.85}, "sites": [["Si", "8b", 0.097, 0.2023, 0], ["C", "4a", 0, 0, 0.0491], ["N", "8b", 0.0282, 0.0856, 0.0553], ["N", "8b", 0.1257, 0.228, 0.6543]], "starting_structure": "a calculated one from the Materials Project"}, "defect_in_r²SCAN": {"supercell_vectors_Å": [[10.935, 0.0, 0.0], [5.467, -6.963, -7.274], [5.467, 6.963, -7.274]], "the_16_nearest_atoms_from_the_guest_by_charge_Å": {"+1": [["N", 0.53, -0.12, -2.25], ["N", -2.38, -0.11, 0.12], ["N", 0.54, -0.12, 2.38], ["N", 1.12, -2.18, 0.61], ["C", -2.42, 1.11, 0.08], ["C", 0.43, 1.08, -2.46], ["C", 0.43, 1.08, 2.58], ["N", 2.83, -0.09, 0.13], ["Si", 0.97, -1.78, 2.29], ["Si", -0.11, -3.16, -0.16], ["Si", 2.63, -1.75, -0.15], ["N", -1.61, -2.72, 0.61], ["Si", 0.97, -1.75, -2.58], ["N", -0.24, -2.73, -1.83], ["Si", -2.83, -1.75, -0.15], ["N", -2.4, 2.31, 0.09]], "0": [["C", 0.09, 0.47, 2.14], ["N", 0.26, -0.65, -2.27], ["C", 0.16, 0.54, -2.55], ["N", 0.33, -0.68, 2.64], ["C", -2.71, 0.55, -0.07], ["N", 0.82, -2.62, 0.49], ["N", -2.81, -0.65, -0.08], ["N", 2.83, -0.71, 0.0], ["C", 2.95, 0.49, -0.03], ["N", -0.1, 1.66, 2.55], ["N", -2.62, 1.76, -0.01], ["Si", 0.66, -2.27, 2.2], ["N", 0.05, 1.72, -2.74], ["Si", 2.36, -2.32, -0.26], ["N", 3.08, 1.69, 0.0], ["Si", 0.66, -2.29, -2.68]], "-1": [["C", 0.03, 0.32, 2.1], ["N", 0.21, -0.8, -2.25], ["C", 0.11, 0.4, -2.51], ["C", -2.8, 0.41, 0.02], ["N", 0.27, -0.8, 2.75], ["N", 0.78, -2.78, 0.58], ["C", 2.93, 0.32, 0.05], ["N", 2.87, -0.89, 0.06], ["N", -2.96, -0.78, 0.0], ["N", -0.16, 1.48, 2.69], ["N", 0.0, 1.57, -2.72], ["N", -2.74, 1.62, 0.07], ["Si", 0.59, -2.35, 2.29], ["Si", 2.31, -2.48, -0.18], ["N", 3.07, 1.52, 0.08], ["N", -0.63, 3.49, 0.56]], "-3": [["C", 0.02, -0.23, 2.18], ["N", -0.46, 0.68, -2.17], ["C", 2.78, -0.32, 0.31], ["C", -2.9, -0.24, 0.34], ["C", -0.91, -0.44, -2.79], ["N", -0.45, -1.61, -2.49], ["N", -0.17, 0.88, 2.89], ["N", -2.86, 0.97, 0.38], ["N", -0.76, 2.89, 0.86], ["N", 2.97, 0.88, 0.3], ["N", 0.2, -1.39, 2.8], ["N", 2.72, -1.53, 0.35], ["N", -3.04, -1.44, 0.34], ["Si", -0.64, 2.34, -2.37], ["Si", -2.27, 2.55, 0.1], ["Si", -0.52, 2.45, 2.55]]}}}, "notes": {"on all the methods": ["Charges from +3 to −5 were calculated, in a supercell of 84 atoms whose images lie 10.9 Å apart. There, at one mean-value k-point, away from Γ, VASP relaxed 254 defect structures with PBEsol, and then, with r²SCAN, the best at each charge that the defect held. A relaxation stops, often at its first step in the second functional, once it is predicted to gain under 4 meV more in the first or 8 meV in the second (16 after its first step), and that gain is counted. One that runs out of steps may have up to 50 meV left. The size correction (after Kumagai and Oba) uses a static permittivity of 5.0 to 8.9 by axis. Of the structures in PBEsol, 168 began from random places, at charges of +2, +1, 0, −1, −2, −3, −4 and −5, and eight of these came to no usable end. An earlier best structure at each such charge was also relaxed further in PBEsol, towards a tolerance of 0.2 meV. Where PBEsol left other forms near the best there, the lowest few were relaxed in r²SCAN too. Last, 13 in PBEsol began from the best structure of a nearby charge. That stage, with its finds carried to nearby charges, lowered the first supercell's own state by 0.18 eV at −2, 0.64 eV at −3, 0.95 eV at −4 and 1.19 eV at −5. Since the first supercell's size can decide between close structures, two more of them, at charges of −3 and −4, were relaxed in r²SCAN in a larger one too. No clearly lower state came of that.", "Only its likeliest places and some random ones were calculated, so a lower one may have been missed.", "A guest that takes a host atom's site, and leaves that atom between the others, can count as this defect too, but the search often misses such forms. The values aren't compared with those of the two as separate defects, which may cost less.", "Only the nearest neighbours are listed, so longer bonds may be left out.", "Every value leaves out spin–orbit coupling, which in r²SCAN hardly changes the host's gap.", "The host was relaxed with its symmetry kept. On a coarser k-mesh that both codes took, VASP's gap with the supercell's PAW files differs from our DFT code's in HSE06 by +0.001 eV (+0.0%), and in DD-RSH-CAM by +0.026 eV (+0.4%).", "DD-RSH-CAM's share of exact exchange comes from the electronic permittivity in r²SCAN, and wasn't made self-consistent. Fitted to the screening in the random-phase approximation on r²SCAN's bands, its inverse range is 1.31 Å⁻¹.", "The search can still miss a lower structure. In 91 settled defects of a random sample, twelve further random starting structures at each charge that they held lowered the least energy at some Fermi level by over 0.1 eV in 11, in r²SCAN's first supercell. The median of those falls was 0.4 eV (17% of the gap), and the largest 1.9 eV. Counting unstable charges too, 27 of 424 states fell by over 0.1 eV. This record's search had one more round than was tested there, and how often that still misses a structure wasn't measured.", "At a charge of −2, the search's last stage replaced its earlier state, for a gain of under 0.5 eV. That earlier state could still be the lower in a larger supercell or a hybrid.", "To scale any error here, 0.1 eV is 1.7% of this crystal's gap in HSE06. The tests and other runs of ours that the methods' notes cite mostly used earlier builds of the programs."], "on r²SCAN": ["Aligned by the mean electrostatic potential, HSE06's valence-band top lies 0.61 eV below r²SCAN's, and its conduction-band bottom 0.23 eV above r²SCAN's, whose gap is 4.94 eV with the supercell's settings. Unless it is said below, a deep level stays put while those edges move, so its depth changes by that edge's shift.", "With r²SCAN, VASP also relaxed the states that are stable or nearly so in a larger supercell, of 168 atoms whose images lie 13.9 Å apart, and corrected them likewise. That changed their energies by +0.01 eV at +1, +0.03 eV at 0, +0.03 eV at −1, −0.19 eV at −2, −0.37 eV at −3, +0.31 eV at −4 and +0.27 eV at −5. One more state was run in that cell, but at a charge of +2, a carrier that was held in the first cell didn't stay localised there by our test, which can be too strict, so its energy is less sure. The results include those changes, while the structures and the relaxation that follows a capture are the first cell's. Any other charge takes the change of the nearest one that was repeated. Counting from the valence-band top, the first cell alone gave (+1/0) at 3.59 eV; (0/−1) at 3.80 eV; (−1/−3) at 4.92 eV; (−3/−4) at 5.43 eV; (−4/−5) at 5.74 eV. A still larger cell might move (−1/−3) by up to as much again, either way.", "The level (−1/−3) takes more than one electron at once, but there the charge −2 lies 0.03 eV higher, so near that a negative U isn't shown.", "At a charge of +1, it has 4 N at 2.32 to 2.52 Å and 3 C at 2.67 to 2.83 Å. At a charge of 0, with one unpaired electron and 91% of the atoms' spin on one Ag, two N and one C, it has 2 C at 2.20 to 2.61 Å and 1 N at 2.38 Å. At a charge of −1, it has 2 C at 2.12 to 2.54 Å and 1 N at 2.40 Å. At a charge of −3, it has 1 C at 2.19 Å and 1 N at 2.32 Å, and 2 C atoms have moved 0.9 to 1.1 Å off their sites.", "At a charge of −5 it or the atoms near it can rearrange, but the best such structure that was found misses being stable by 0.27 eV where it comes nearest: it has 1 C at 2.01 Å and 1 N at 2.11 Å, and 2 C atoms have moved 1.1 to 1.3 Å off their sites.", "At a charge of 0 the defect can capture a hole from the valence-band top, which frees 3.61 eV. The atoms then move, by 7.3 amu^½ Å in mass-weighted distance, and give 1.74 eV to phonons, so the emission peaks at 1.88 eV. Of that relaxation, 0.27 eV is the correction for the cell's size, mostly for the ions' polarisation beyond it. The motion and its forces are only those within the cell. By the forces that set off that motion, the phonons' mean energy is 81 meV. That makes the band 0.88 eV wide at half its height in the cold, and 0.92 eV at 300 K. The two states' parabolas cross 0.51 eV up, which is the classical barrier to capture without light. Any error in HSE06's gap passes into these energies. Stiff modes rule the phonons' mean energy, and far softer ones the atoms' motion, so that Huang–Rhys factor can't be trusted. This isn't the light of a transition within Ag's own d or f shells, which wasn't calculated. The hole is taken from its band's edge, though by this method it first traps itself in this crystal, by 0.30 eV, which would lower the zero-phonon line by as much. In our tests of an earlier version of this method in GaN, emission peaks were 0.15 to 0.9 eV too low, or 4 to 26% of its gap.", "At a charge of −5 at least one starting structure didn't settle, or moved atoms too far out for this cell, and is left out. Where Ag has a partly filled d or f shell, its levels are less sure, since r²SCAN misplaces such a shell.", "With the Fermi level at the valence-band top, the formation energy is 1.32 eV at a charge of +3. By these runs that charge is never stable, and in a larger cell the defect may not keep it.", "With the Fermi level less than 0.46 eV above the valence-band top, or less than 0.31 eV below the conduction-band bottom, its energy is below zero, so it would form until it had pushed the Fermi level back.", "The size correction reaches 4.5 eV in the first supercell, so the energy at a charge of +2, −3, −4 and −5 is less sure. By this method, the last electron at a charge of −3 is bound hardly more deeply, if at all, than one that traps itself in the perfect crystal, which gains 1.38 eV with its self-interaction avoided. So it may belong or pass to the host, and that charge may not be stable. The charge 0 is stable by only 0.10 eV, which is within this method's error, so it may not be stable at all. HSE06 often makes so wide a gap too narrow, by a few tenths of an eV or, in the widest, by over 2 eV, so levels may lie further from one edge or both than is given, and one just inside the true gap may be missed. The edges' error also passes into the formation energies of charged states, and of those with a shallow or localised carrier.", "The search was cut short on the side of more negative charges, so one that isn't counted may be stable near the conduction band.", "The chemical potentials rest on energies at 0 K in r²SCAN, by our DFT code, of the elements, the host and any competing phases, each relaxed within its symmetry and searched for lower magnetic states in small cells. Those phases were picked from lists of known and predicted crystals by earlier calculations and learned potentials' estimates, so one may have been missed. Unmeasured cells that seem to be only the host with a little of the guest weren't counted."], "on HSE06": ["Our DFT code then relaxed the perfect cell and nine of the defect's structures in HSE06, on the same lattice. The perfect cell's atoms moved by up to 0.01 Å, which gained 0.07 eV, and the defect's structures were given the same moves beforehand. The valence-band top and the gap of 5.78 eV are HSE06's by our DFT code for the crystal's own cell, whose atoms were relaxed likewise, but on a k-mesh and with its symmetry kept. That widened the gap by 0.01 eV.", "At each structure's end our DFT code searched for a lower electronic state, with the net spin free. The atoms were held in that search, so it can miss a state that is lower only once they have moved. For the states that count it found none more than 0.03 eV lower.", "With r²SCAN, VASP also relaxed the states that are stable or nearly so in a larger supercell, of 168 atoms whose images lie 13.9 Å apart, and corrected them likewise. That changed their energies by +0.01 eV at +1, +0.03 eV at 0, +0.03 eV at −1, −0.19 eV at −2, −0.37 eV at −3, +0.31 eV at −4 and +0.27 eV at −5. One more state was run in that cell, but at a charge of +2, a carrier that was held in the first cell didn't stay localised there by our test, which can be too strict, so its energy is less sure. HSE06 wasn't run in that cell, and its energies at those charges are given the same changes. A still larger cell might move a level by up to as much again, either way. Any other charge takes the change of the nearest one that was repeated.", "As the Fermi level rises through the gap, the defect's charge goes from +1 to −1, then −3. (+1/−1) lies 3.81 eV above the valence-band top and 1.97 eV below the conduction-band bottom. It takes more than one electron at once, but there the charge 0 lies 0.01 eV higher, so near that a negative U isn't shown. (−1/−3) lies 4.73 eV above the valence-band top and 1.05 eV below the conduction-band bottom. It takes more than one electron at once, but there the charge −2 lies 0.04 eV higher, so near that a negative U isn't shown.", "Counting from the valence-band top, the study from r²SCAN's energies, in HSE06's gap of 5.77 eV on r²SCAN's structure, has (+1/0) at 3.61 eV; (0/−1) at 3.80 eV; (−1/−3) at 4.72 eV.", "At a charge of +1, it has 4 N at 2.31 to 2.47 Å and 2 C at 2.67 to 2.73 Å. At a charge of −1, it has 2 C at 2.10 to 2.54 Å and 1 N at 2.40 Å. At a charge of −3, it has 1 C at 2.19 Å and 1 N at 2.29 Å, and 2 C atoms have moved 0.9 to 1.1 Å off their sites.", "At a charge of −5 it can rearrange, but the best such structure that was found misses being stable by 0.22 eV where it comes nearest: it has 1 C at 2.02 Å and 1 N at 2.11 Å, and 2 C atoms have moved 1.1 to 1.2 Å off their sites.", "The defect's own relaxation in HSE06 gained 0.12 eV at +3, 0.05 eV at +2, 0.03 eV at +1, 0.03 eV at 0, 0.03 eV at −1, 0.02 eV at −2, 0.02 eV at −3, 0.02 eV at −4 and 0.02 eV at −5.", "The following capture's numbers are only for information, and aren't settled, since one of its two states isn't counted as stable. At a charge of −1 the defect can capture a hole from the valence-band top, which frees 3.80 eV. The atoms then move, by 2.3 amu^½ Å in mass-weighted distance, and give 0.88 eV to phonons, so the emission peaks at 2.92 eV. Of that relaxation, 0.26 eV is the correction for the cell's size, mostly for the ions' polarisation beyond it. The motion and its forces are only those within the cell. By the forces that set off that motion, the phonons' mean energy is 110 meV, and so the Huang–Rhys factor is 8.0. That makes the band 0.73 eV wide at half its height in the cold, and 0.74 eV at 300 K. The two states' parabolas cross 2.4 eV up, which is the classical barrier to capture without light. Any error in HSE06's gap passes into these energies. This capture is at the level (0/−1), 3.80 eV above the valence-band top and 1.98 eV below the conduction-band bottom. That isn't among the levels above, since the state at a charge of 0 misses being stable by 0.01 eV where it comes nearest. In that state, with one unpaired electron and 80% of the atoms' spin on one Ag, one C and two N, it has 2 C at 2.20 to 2.61 Å and 1 N at 2.38 Å.", "At a charge of −5 at least one starting structure didn't settle, or moved atoms too far out for this cell, and is left out. Where Ag has a partly filled d or f shell, its levels are less sure, since its starting structures and spins come from semilocal functionals, and a hybrid too can misplace such a shell.", "In the study in r²SCAN, the last electron at a charge of −3 is bound hardly more deeply, if at all, than one that traps itself in the perfect crystal, which gains 1.38 eV with its self-interaction avoided. So it may belong or pass to the host, and that charge may not be stable. HSE06 often makes so wide a gap too narrow, by a few tenths of an eV or, in the widest, by over 2 eV, so levels may lie further from one edge or both than is given, and one just inside the true gap may be missed.", "The search was cut short on the side of more negative charges, so one that isn't counted may be stable near the conduction band."], "on DD-RSH-CAM": ["Our DFT code then relaxed the perfect cell and nine of the defect's structures in DD-RSH-CAM, on the same lattice. The perfect cell's atoms moved by up to 0.05 Å, which gained 0.36 eV, and the defect's structures were given the same moves beforehand. The valence-band top and the gap of 7.46 eV are DD-RSH-CAM's by our DFT code for the crystal's own cell, whose atoms were relaxed likewise, but on a k-mesh and with its symmetry kept. That widened the gap by 0.04 eV. DD-RSH-CAM's share of exact exchange falls from 100% at short range to 30% at long range, which is the inverse of the crystal's electronic permittivity, and is half way between at 0.4 Å.", "At each structure's end our DFT code searched for a lower electronic state, with the net spin free. The atoms were held in that search, so it can miss a state that is lower only once they have moved. For the states that count it found none more than 0.03 eV lower.", "With r²SCAN, VASP also relaxed the states that are stable or nearly so in a larger supercell, of 168 atoms whose images lie 13.9 Å apart, and corrected them likewise. That changed their energies by +0.01 eV at +1, +0.03 eV at 0, +0.03 eV at −1, −0.19 eV at −2, −0.37 eV at −3, +0.31 eV at −4 and +0.27 eV at −5. One more state was run in that cell, but at a charge of +2, a carrier that was held in the first cell didn't stay localised there by our test, which can be too strict, so its energy is less sure. DD-RSH-CAM wasn't run in that cell, and its energies at those charges are given the same changes. A still larger cell might move a level by up to as much again, either way. Any other charge takes the change of the nearest one that was repeated.", "As the Fermi level rises through the gap, the defect's charge goes from +1 to −1, then −3, then −5. (+1/−1) lies 4.97 eV above the valence-band top and 2.49 eV below the conduction-band bottom. It takes more than one electron at once, but there the charge 0 lies 0.01 eV higher, so near that a negative U isn't shown. (−1/−3) lies 5.86 eV above the valence-band top and 1.60 eV below the conduction-band bottom. It takes more than one electron at once, but there the charge −2 lies 0.02 eV higher, so near that a negative U isn't shown. (−3/−5) lies 7.06 eV above the valence-band top and 0.40 eV below the conduction-band bottom. It takes more than one electron at once (negative U), and there the charge −4 lies 0.30 eV higher.", "Counting from the valence-band top, the study from r²SCAN's energies, in HSE06's gap of 5.8 eV, has (+1/0) at 3.61 eV; (0/−1) at 3.80 eV; (−1/−3) at 4.72 eV. That puts (+1/0) 2.16 eV, (0/−1) 1.97 eV and (−1/−3) 1.05 eV below HSE06's conduction-band bottom.", "At a charge of +1, it has 5 N at 2.36 to 2.82 Å and 3 C at 2.65 to 2.79 Å. At a charge of −1, it has 2 C at 2.13 to 2.52 Å and 1 N at 2.43 Å. At a charge of −3, it has 1 C at 2.21 Å and 1 N at 2.33 Å, and 2 C atoms have moved 0.9 to 1.1 Å off their sites. At a charge of −5, it has 1 C at 2.02 Å and 1 N at 2.11 Å, and 3 C atoms have moved 0.9 to 1.2 Å off their sites.", "The defect's own relaxation in DD-RSH-CAM gained 0.47 eV at +3, 0.16 eV at +2, 0.09 eV at +1, 0.09 eV at 0, 0.09 eV at −1, 0.10 eV at −2, 0.10 eV at −3, 0.12 eV at −4 and 0.14 eV at −5.", "The following capture's numbers are only for information, and aren't settled, since one of its two states isn't counted as stable. At a charge of −1 the defect can capture a hole from the valence-band top, which frees 4.96 eV. The atoms then move, by 2.6 amu^½ Å in mass-weighted distance, and give 0.92 eV to phonons, so the emission peaks at 4.04 eV. Of that relaxation, 0.27 eV is the correction for the cell's size, mostly for the ions' polarisation beyond it. The motion and its forces are only those within the cell. By the forces that set off that motion, the phonons' mean energy is 117 meV, and so the Huang–Rhys factor is 7.9. That makes the band 0.78 eV wide at half its height in the cold, and 0.78 eV at 300 K. The two states' parabolas cross 4.4 eV up, which is the classical barrier to capture without light. Any error in DD-RSH-CAM's gap passes into these energies. This capture is at the level (0/−1), 4.96 eV above the valence-band top and 2.50 eV below the conduction-band bottom. That isn't among the levels above, since the state at a charge of 0 misses being stable by 0.01 eV where it comes nearest. In that state, with one unpaired electron and 82% of the atoms' spin on one Ag, one C and two N, it has 2 C at 2.24 to 2.60 Å and 2 N at 2.41 to 2.71 Å.", "At a charge of −5 at least one starting structure didn't settle, or moved atoms too far out for this cell, and is left out. Where Ag has a partly filled d or f shell, its levels are less sure, since its starting structures and spins come from semilocal functionals, and a hybrid too can misplace such a shell. At a charge of −5 the correction for the cell's size is 5.7 eV. It takes the charge as a point, and hasn't been tested here at so high a charge, so what rests on that state is less sure than usual. The search stops at a charge of −5, though the defect may have room for more electrons. So a level may be missing where the Fermi level is high.", "In the study in r²SCAN, the last electron at a charge of −3 and −5 is bound hardly more deeply, if at all, than one that traps itself in the perfect crystal, which gains 1.38 eV with its self-interaction avoided. So it may belong or pass to the host, and those charges may not be stable."]}, "run_times": ["HSE06 single point, with a search for lower states, in our DFT code, 2 runs (84 to 85 atoms): 262 to 1,020 s each on 8 vCPUs (AMD EPYC, Intel Xeon).", "HSE06 relaxation, with a search for lower states, in our DFT code, 10 runs (84 to 85 atoms): 236 to 1,682 s each on 8 vCPUs (AMD EPYC, Intel Xeon).", "HSE06 band edges of the host in our DFT code (14 atoms): 15 s on 16 vCPUs (AMD EPYC).", "HSE06 relaxation of the host's own cell in our DFT code (14 atoms): 46 s on 8 vCPUs (Intel Xeon).", "HSE06 band edges of the host in our DFT code (14 atoms): 40 s on 8 vCPUs (AMD EPYC).", "DD-RSH-CAM single point, with a search for lower states, in our DFT code, 2 runs (84 to 85 atoms): 283 to 612 s each on 8 vCPUs (AMD EPYC, Intel Xeon).", "DD-RSH-CAM relaxation, with a search for lower states, in our DFT code, 10 runs (84 to 85 atoms): 471 to 4,622 s each on 8 vCPUs (AMD EPYC, Intel Xeon).", "DD-RSH-CAM band edges of the host in our DFT code (14 atoms): 22 s on 16 vCPUs (AMD EPYC).", "DD-RSH-CAM relaxation of the host's own cell in our DFT code (14 atoms): 86 s on 8 vCPUs (AMD EPYC).", "DD-RSH-CAM band edges of the host in our DFT code (14 atoms): 120 s on 8 vCPUs (Intel Xeon).", "HSE06 single point of a reference in our DFT code (1 atoms): 20 s on 8 vCPUs (AMD EPYC).", "r²SCAN single point, with a search for lower states, in our DFT code, 5 runs (84 to 85 atoms): 35 to 178 s each on 8 vCPUs (AMD EPYC).", "r²SCAN single point of a reference in our DFT code (1 atoms): 7 s on 8 vCPUs (AMD EPYC).", "G₀W₀ of the host in our DFT code (14 atoms): 20 s on 16 vCPUs (Intel Xeon).", "G₀W₀ of a doped supercell in our DFT code, 2 runs (85 atoms): 51 to 86 s each on 16 vCPUs (AMD EPYC, Intel Xeon)."]}